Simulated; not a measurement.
{"formula": "Nb2Al3", "space_group": "Fdd2", "property": "electric field gradients and quadrupole couplings", "method": {"name": "r²SCAN", "program": "dft", "known_error": "In our tests on 74 crystals, 83 quadrupole couplings of various elements lay typically 10% from the measured ones, and within 25% four times in five, though small ones can be far off."}, "notes": ["The gradients are for atoms at rest. Vzz is the tensor's principal value of largest size. A coupling is the size of eQVzz/h, for the isotope's tabulated quadrupole moment Q (Stone, IAEA, INDC(NDS)-0833, 2021). A site's number counts its element's sites in the structure's order."], "caution": "Some of these results are doubtful; see the notes after them.", "values": {"sites": {"Nb": {"Vzz_1e21_V_per_m2": -3.63, "asymmetry": 0.46, "isotope": "93Nb", "quadrupole_coupling_size_MHz": 28.1, "highest_NQR_line_MHz": 4.6}, "Al1": {"Vzz_1e21_V_per_m2": -2.09, "asymmetry": 1.0, "isotope": "27Al", "quadrupole_coupling_size_MHz": 7.4, "highest_NQR_line_MHz": 1.96}, "Al2": {"Vzz_1e21_V_per_m2": 1.95, "asymmetry": 0.72, "Vzz_axis": "at 39° to its shortest bond (to Al)", "isotope": "27Al", "quadrupole_coupling_size_MHz": 6.9, "highest_NQR_line_MHz": 1.91}}}, "structure": {"cell": {"a": 9.195, "b": 13.242, "c": 5.341}, "sites": [["Nb", "16b", 0.0639, 0.1958, 0], ["Al", "8a", 0, 0, 0.1188], ["Al", "16b", 0.0651, 0.1126, 0.514]], "relaxed_in": "r²SCAN", "starting_structure": "a calculated one, made by putting other elements into a structure from the Materials Project or the Crystallography Open Database and relaxing it with the learned potential PET-OMat"}, "ground_state": {"method": "r²SCAN", "program": "dft", "energy_above_hull_meV_per_atom": 60, "magnetic_order": "none"}, "notes_on_the_results": {"notes": ["By Löwdin's projections, Al1's p orbital along the axis of Vzz holds 0.78 electrons, and the two across it 0.71 each on average; Al2's p orbital along the axis of Vzz holds 0.67 electrons, and the two across it 0.80 each on average. These counts move charge from anions to cations, so they compare only between sites with like neighbours, and to about 0.03 electron. In our tests an imbalance of under 0.2 electron followed the gradient poorly.", "At Nb, a coarser mesh of k-points may change the gradient by up to a quarter, or by 0.04 × 10²¹ V/m² where it is small.", "Where the asymmetry is near 1, Vzz's sign and axis say little."]}, "run_times": {"this_property": ["r²SCAN single point with electric field gradients, 2 runs (10 atoms): 9 s (1,152 k-points) and 19 s (2,700 k-points) on 16 vCPUs (AMD EPYC).", "r²SCAN single point (10 atoms, 576 k-points): 31 s on 4 vCPUs (AMD EPYC).", "Together these used 9.5 vCPU-minutes."]}}